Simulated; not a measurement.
{"formula": "NiTe", "space_group": "R3m", "property": "plasma frequency and Fermi velocity", "method": {"name": "r²SCAN", "program": "The DFT code and BoltzTraP2 26.3.1", "known_error": "In our tests on 28 metals, its plasma frequencies missed the measured ones by 13% in the median and were mostly too high, most of all in the magnets Fe and FeSn, at 1.7 and 2.6 times the measured."}, "notes": ["BoltzTraP2 interpolated the bands from 226 irreducible k-points. The sums over the Fermi surface are at 300 K, without spin–orbit coupling. The plasma frequency is Drude's, unscreened. All electrons are taken to have one mean free path λ, which isn't calculated. Correlations that make electrons heavier are left out."], "structure": {"cell": {"a": 10.474, "c": 3.623}, "sites": [["Ni", "9b", 0.0823, 0.9177, 0], ["Te", "9b", 0.2196, 0.7804, 0.1511]], "relaxed_in": "r²SCAN", "starting_structure": "a calculated one from the Open Quantum Materials Database"}, "values": {"plasma_frequency_eV": 3.61, "rms_fermi_velocity_1e5_m_per_s": 4.19, "resistivity_times_mean_free_path_1e-16_ohm_m2": 17.4, "lowest_plasma_frequency_eV": 2.64, "highest_plasma_frequency_eV": 5.03, "resistivity_times_mean_free_path_along_best_axis_1e-16_ohm_m2": 10.2, "resistivity_times_mean_free_path_along_worst_axis_1e-16_ohm_m2": 26.8}, "ground_state": {"method": "r²SCAN", "program": "dft", "energy_above_hull_meV_per_atom": 4, "magnetic_order": "none"}, "notes_on_the_results": {"notes": ["The plasma frequency is 2.64 eV in the ab plane and 5.03 along c, with a root mean square of 3.61. On their own k-mesh, these sums have 0.54 states per eV and atom at the Fermi level.", "The resistivity times λ is 26.8 × 10⁻¹⁶ Ω m² in the ab plane and 10.2 along c, with a harmonic mean of 17.4."]}, "run_times": {"this_property": ["r²SCAN single point with band energies, 2 runs (6 atoms, 432 k-points): 26 s (bands at 88 k-points) and 42 s (bands at 226 k-points) on 4 vCPUs (Intel Xeon).", "r²SCAN single point with band energies (6 atoms, 432 k-points, bands at 320 k-points): 13 s on 16 vCPUs (AMD EPYC).", "BoltzTraP2, band interpolation and Boltzmann transport, 2 runs (6 atoms): 5 s (4 bands, 88 irreducible k-points) and 6 s (5 bands, 226 irreducible k-points) on 4 vCPUs (AMD EPYC).", "Together these used 8.7 vCPU-minutes."]}}